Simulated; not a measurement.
{"formula": "SnB2O3F2", "space_group": "P31m", "property": "Bader charges", "method": {"name": "r²SCAN, with Bader's analysis of the density", "program": "our DFT code", "known_error": "In our tests on over 100 crystals, our DFT code's and VASP's mean charges of an element differed by 0.01 e in the median, and by about 0.3 e at most, in perchlorates, where our DFT code's match a calculation with all the electrons."}, "notes": ["A Bader charge is not an oxidation state: in a salt it's usually smaller, and in an alloy it also counts how the atoms share the space.", "Our own script averages the atoms' charges, and gives any maximum of the density on a bond between two like atoms of a non-metal or metalloid to those atoms.", "The values leave out spin–orbit coupling.", "The remaining notes are on the crystal's structure and ground state.", "The gap in r²SCAN is typically 20 to 30% too narrow, by our tests."], "values": {"mean_charges_e": {"Sn": 1.58, "B": 2.46, "O": -1.58, "F": -0.87}, "mean_basin_volumes_Å3": {"Sn": 20.1, "B": 1.1, "O": 12.4, "F": 12.2}}, "structure": {"cell": {"a": 4.509, "c": 4.78}, "sites": [["Sn", "1a", 0, 0, 0], ["B", "2b", "1/3", "2/3", 0.3987], ["O", "3c", 0.3941, 0, 0.2948], ["F", "2b", "1/3", "2/3", 0.6945]], "relaxed_in": "r²SCAN", "starting_structure": "a calculated one from the Open Quantum Materials Database"}, "ground_state": {"method": "r²SCAN", "program": "our DFT code", "energy_above_hull_meV_per_atom": 0, "magnetic_order": "none"}, "run_times": {"this_property": ["Our DFT code, r²SCAN single point with Bader charges (8 atoms, 8×8×8 k-mesh): 10 s on 4 vCPUs (AMD EPYC)."]}}